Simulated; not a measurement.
{"subject": "a clean grain boundary", "material": "Al (fcc)", "boundary": "Σ61 (650)[001] symmetric tilt boundary", "method": "Plane-wave PAW DFT in our DFT code, at 0 K, without vibrations or spin–orbit coupling. The cell is a periodic bicrystal of 108 atoms, with two equivalent boundaries about 14 Å apart. r²SCAN relaxed its atoms (to 0.01 eV/Å, from a shaken start in place of the program's test for saddles) and its third vector, with the other two held at r²SCAN's bulk lattice. The boundary's energy is the bicrystal's excess over the perfect crystal, on the same k-points in the plane. The work of separation is the energy to part one boundary into two faces in the same repeat, so it has no plastic work and no larger reconstruction. The faces are as the cut leaves them, and may keep part of the boundary. r²SCAN relaxed the faces on a coarser mesh, and their energy is on the bicrystal's. The values in PBEsol and RPBE are single points on r²SCAN's structures, scaled evenly to each method's own bulk volume. The bicrystal's mesh has 78 k-points, a Gaussian smearing of 0.15 eV is extrapolated to none, and the smooth cutoff's middle is 450 eV in r²SCAN, 450 eV in PBEsol and 450 eV in RPBE. The search for lower electronic states was on for these energies.", "search": "Potentials only proposed the structures. 1,091 trials, many with annealing, varied the grains' slide and the boundary's number of atoms, in repeats of up to 2 coincidence cells. Most ran on the learned potential NEP89, and the learned potential PET-MAD ranked the best. The first two searches, which were independent, ended on the same energy. r²SCAN relaxed 6 candidates, and this is the lowest that ended soundly, or the simplest within 0.003 J/m² plus 0.7% of it. The cut is the weakest that the potential found among 91 flat and wavy ones, with the two weakest compared in r²SCAN.", "lab_check": "This sort missed its lab check, of clean boundaries in metals. The median of three of our higher-energy boundaries stood for a polycrystal. The energies were measured hot, and ours are at 0 K. Works of separation are unchecked.", "our_tests": "These are of samples from all our crystals. Of 62 boundaries searched again, about three times as long and from other seeds, 4 fell by 3 to 5% in energy and no other by over 1%. In 30, grains 1.7 times as thick changed the energy by 1.3% on average (at most 6.5%), and the excess volume by 0.03 Å (10% of its mean). Relaxing 13 again, with no symmetry and the program's own tolerances and test for saddles, left 12 within 0.5%, while one grain of the other transformed. On six, VASP's r²SCAN was within 3% of our DFT code's in the work of separation, and in the energy within 4%, or 0.003 J/m² for a twin of 0.02.", "geometry": {"relation": "The upper grain is the lower one turned by 180° about the boundary's normal.", "disorientation_deg": 10.4, "lower_grain's_directions": {"x": "[001]", "y": "[5-60]"}, "r²SCAN_lattice_constants_A": [3.995, 3.995, 3.995], "in_series": ["symmetric tilt about [001], at 79.6° (the tilt angle, which is 0° on (100))"]}, "boundary_energy_J_m2": {"r²SCAN": 0.42, "PBEsol": 0.349, "RPBE": 0.312}, "work_of_separation_J_m2": {"r²SCAN": 1.85, "PBEsol": 2.01, "RPBE": 1.54}, "agreement": "The methods agree on the sign of the boundary's energy, and span 26% of r²SCAN's value. The methods agree on the sign of the work of separation, and span 25% of r²SCAN's value.", "r²SCAN_plain_faces": {"about": "r²SCAN relaxed the perfect crystal's slab, 14 Å thick or more and in its smallest repeat, at the flat cut on this plane that the potential found weakest. Where the grains' planes differ, it's the mean of their two slabs. The work to those faces is the work of that cleaving less the boundary's energy.", "work_of_cleaving_the_perfect_crystal_J_m2": 2.25, "work_of_separation_to_those_faces_J_m2": 1.83}, "r²SCAN_form": {"about": "A bond joins atoms within 3.41 Å. An atom is disturbed if its nearest shells, of twelve or more atoms, lie, as a root mean square, over a tenth of the shortest bond from their places in either grain. A hole's radius is the distance from its middle to the nearest nucleus. Counts are for one boundary.", "excess_volume_A3_per_A2": 0.24, "repeat_in_coincidence_cells": 1, "repeat's_area_A2": 62.3, "the_boundary's_plane_is": "a mirror", "disturbed_atoms_per_nm2": 9.6, "net_bonds_missing_per_nm2": 4.8, "bonds_cut_in_separation_per_nm2": 49.7, "shortest_distances_A": {"bicrystal": {"Al–Al": 2.54}, "bulk": {"Al–Al": 2.82}}, "roomiest_hole's_radius_A": {"bicrystal": 2.27, "bulk": 2.0}}, "r²SCAN_sites": {"about": "The 12 most disturbed of the boundary's unlike sites, and then the bulk's.", "columns": ["element", "height_over_the_boundary_A", "in_each_repeat", "bonds", "shortest_bond_A", "mean_bond_A", "voronoi_volume_A3"], "rows": [["Al", 1.27, 2, 10, 2.54, 2.73, 15.8], ["Al", 0.0, 1, 13, 2.89, 3.05, 19.9], ["Al", 2.12, 2, 11, 2.68, 2.87, 17.5], ["Al", 0.0, 1, 11, 2.7, 2.77, 16.0], ["Al", 0.0, 1, 12, 2.84, 2.88, 16.9], ["Al", 3.29, 2, 12, 2.74, 2.88, 16.7], ["Al", 1.49, 2, 12, 2.72, 2.91, 17.4], ["Al", 0.0, 1, 12, 2.83, 2.84, 16.3], ["Al", 0.0, 1, 12, 2.8, 2.82, 15.8], ["Al", 3.91, 2, 12, 2.65, 2.82, 15.8], ["Al", 1.41, 2, 12, 2.8, 2.83, 16.0], ["Al", 1.43, 2, 12, 2.82, 2.86, 16.5], ["Al", "bulk", null, 12, 2.82, 2.82, 15.9]]}, "r²SCAN_other_forms": [{"repeat_in_coincidence_cells": 2, "boundary_energy_J_m2": 0.438, "excess_volume_A3_per_A2": 0.26}, {"repeat_in_coincidence_cells": 2, "boundary_energy_J_m2": 0.439, "excess_volume_A3_per_A2": 0.24}], "r²SCAN_structure": {"about": "The relaxed bicrystal, in Cartesian Å. One boundary lies at z = 14.05, and the other at about 0.", "cell": [[3.995, 0.0, 0.0], [1.997, 15.6, 0.0], [0.0, 0.0, 28.103]], "atoms": ["Al 4.99 12.63 0.00", "Al 1.00 6.87 0.00", "Al 1.00 4.04 0.00", "Al 4.99 9.72 0.00", "Al 3.00 0.02 0.00", "Al 3.00 2.61 1.27", "Al 3.00 5.44 1.38", "Al 3.00 8.26 1.41", "Al 3.00 11.13 1.43", "Al 3.00 13.99 1.49", "Al 1.00 1.04 2.12", "Al 1.00 3.91 2.69", "Al 1.00 6.76 2.79", "Al 4.99 9.60 2.83", "Al 4.99 12.44 2.92", "Al 4.99 15.17 3.29", "Al 3.00 2.36 3.91", "Al 3.00 5.22 4.14", "Al 3.00 8.07 4.22", "Al 3.00 10.90 4.30", "Al 3.00 13.68 4.54", "Al 1.00 0.84 5.00", "Al 1.00 3.67 5.42", "Al 1.00 6.51 5.58", "Al 4.99 9.36 5.66", "Al 4.99 12.17 5.83", "Al 4.99 14.96 6.19", "Al 3.00 2.14 6.66", "Al 3.00 4.97 6.92", "Al 3.00 7.80 7.03", "Al 3.00 10.63 7.13", "Al 3.00 13.46 7.39", "Al 1.00 0.64 7.86", "Al 1.00 3.43 8.23", "Al 1.00 6.24 8.39", "Al 4.99 9.09 8.47", "Al 4.99 11.93 8.63", "Al 4.99 14.76 9.06", "Al 3.00 1.92 9.52", "Al 3.00 4.70 9.75", "Al 3.00 7.53 9.83", "Al 3.00 10.38 9.91", "Al 3.00 13.24 10.15", "Al 1.00 0.43 10.77", "Al 1.00 3.16 11.14", "Al 1.00 6.00 11.22", "Al 4.99 8.84 11.26", "Al 4.99 11.69 11.36", "Al 4.99 14.56 11.93", "Al 3.00 1.61 12.56", "Al 3.00 4.47 12.62", "Al 3.00 7.34 12.65", "Al 3.00 10.16 12.67", "Al 3.00 12.99 12.78", "Al 1.00 2.96 14.05", "Al 4.99 8.73 14.05", "Al 4.99 11.56 14.05", "Al 1.00 5.87 14.05", "Al 3.00 15.58 14.05", "Al 3.00 12.99 15.32", "Al 3.00 10.16 15.44", "Al 3.00 7.34 15.46", "Al 3.00 4.47 15.48", "Al 3.00 1.61 15.54", "Al 4.99 14.56 16.17", "Al 4.99 11.69 16.75", "Al 4.99 8.84 16.85", "Al 1.00 6.00 16.88", "Al 1.00 3.16 16.97", "Al 1.00 0.43 17.34", "Al 3.00 13.24 17.96", "Al 3.00 10.38 18.19", "Al 3.00 7.53 18.27", "Al 3.00 4.70 18.35", "Al 3.00 1.92 18.59", "Al 4.99 14.76 19.05", "Al 4.99 11.93 19.48", "Al 4.99 9.09 19.63", "Al 1.00 6.24 19.72", "Al 1.00 3.43 19.88", "Al 1.00 0.64 20.24", "Al 3.00 13.46 20.71", "Al 3.00 10.63 20.97", "Al 3.00 7.80 21.08", "Al 3.00 4.97 21.19", "Al 3.00 2.14 21.44", "Al 4.99 14.96 21.91", "Al 4.99 12.17 22.28", "Al 4.99 9.36 22.44", "Al 1.00 6.51 22.52", "Al 1.00 3.67 22.68", "Al 1.00 0.84 23.11", "Al 3.00 13.68 23.57", "Al 3.00 10.90 23.81", "Al 3.00 8.07 23.88", "Al 3.00 5.22 23.96", "Al 3.00 2.36 24.20", "Al 4.99 15.17 24.82", "Al 4.99 12.44 25.19", "Al 4.99 9.60 25.27", "Al 1.00 6.76 25.31", "Al 1.00 3.91 25.41", "Al 1.00 1.04 25.98", "Al 3.00 13.99 26.61", "Al 3.00 11.13 26.68", "Al 3.00 8.26 26.70", "Al 3.00 5.44 26.72", "Al 3.00 2.61 26.83"]}, "run_times": ["search for the boundary's low forms, on the learned potential NEP89 (in LAMMPS) and the learned potential PET-MAD, 2 runs: 548 to 947 s each on 16 vCPUs (AMD EPYC).", "r²SCAN relaxation of the bulk, in our DFT code (1 atoms): 8 s on 16 vCPUs (AMD EPYC).", "r²SCAN relaxation of one form of the boundary, with single points of it and of the perfect crystal, in our DFT code, 2 runs (104 to 108 atoms): 253 to 296 s each on 16 vCPUs (Intel Xeon).", "r²SCAN relaxation of one form of the boundary, with single points of it and of the perfect crystal, in our DFT code, 4 runs (210 to 216 atoms): 123 to 544 s each on 32 vCPUs (AMD EPYC, Intel Xeon).", "r²SCAN single points of the bicrystal and the perfect crystal, in our DFT code, 3 runs (108 to 216 atoms): 190 to 504 s each on 32 vCPUs (AMD EPYC 9755, Intel Xeon).", "search for the weakest cut, on the learned potential PET-MAD (108 atoms): 94 s on 16 vCPUs (AMD EPYC).", "r²SCAN relaxation and single point of the cleaved cell, in our DFT code, 2 runs (108 atoms): 334 to 416 s each on 32 vCPUs (AMD EPYC 9755).", "PBEsol relaxation of the bulk, in our DFT code (1 atoms): 8 s on 16 vCPUs (AMD EPYC).", "PBEsol single points of the bicrystal and the perfect crystal, in our DFT code (108 atoms): 360 s on 16 vCPUs (Intel Xeon).", "PBEsol single point of the cleaved cell, in our DFT code (108 atoms): 99 s on 32 vCPUs (AMD EPYC).", "RPBE relaxation of the bulk, in our DFT code (1 atoms): 9 s on 16 vCPUs (AMD EPYC).", "RPBE single points of the bicrystal and the perfect crystal, in our DFT code (108 atoms): 217 s on 16 vCPUs (Intel Xeon).", "RPBE single point of the cleaved cell, in our DFT code (108 atoms): 480 s on 32 vCPUs (Intel Xeon).", "search for the perfect crystal's weakest flat cut, on the learned potential PET-MAD (55 atoms): 35 s on 8 vCPUs (AMD EPYC).", "r²SCAN relaxation and single point of the cleaved cell, in our DFT code (55 atoms): 238 s on 16 vCPUs (Intel Xeon)."]}